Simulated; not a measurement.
{"formula": "Na3Pm3HfS8", "space_group": "R-3m", "property": "orbital make-up of the electronic states", "method": {"name": "r²SCAN+rVV10, with Löwdin's projections of the states", "program": "our DFT code", "known_error": "In our tests on 61 crystals, our DFT code and VASP agreed within 0.05 eV on a centre and 1 point on a share nine times in ten, but another choice of orbitals often changes a share by 10 to 60% of itself, and typically moves a centre by 0.1 eV, or by 0.3 for an early metal's d and 0.7 for a metal's p."}, "notes": ["Our DFT code projects the states on free atoms' orbitals, made orthogonal by Löwdin's method, and our own script averages over energy, so counts and shares are approximate.", "A shell's centre is the mean energy of the middle 80% of its filled states, over all its element's atoms, and its marks are the means around their 10% and 90% points. Its count includes its share of the bonds, so a formally empty shell has one too.", "Energies are from the valence-band top, and states are counted down to −17 eV. A shell may have gaps between its marks, so its centre is a mean and needn't be a level. Weight in a distant band can pull a mark far out, and the centre too.", "The shares of the highest filled and the lowest empty state are means over any states that are degenerate with them. Those within 0.3 eV can differ, since a flatter band nearby can outweigh that state.", "The rest of the states lies in shells that aren't named, such as most elements' outer s, or in no orbital, as between the atoms. Most metals' empty p shells aren't projected on, so their neighbours' counts and shares take in part of that weight.", "The d shell of Pm is wide enough to take in part of the neighbours' states, so its weight in the filled states can be too high.", "These states are calculated without spin–orbit coupling, which would split Hf 5d.", "The remaining notes are on the crystal's structure and ground state.", "Pm is calculated as trivalent, with its 4f electrons held in the core, so their moment and levels are left out. Its PAW file is pslibrary's, regenerated with an added f projector that was set by agreement with VASP.", "The gap in r²SCAN+rVV10 is usually too narrow, but the 4f levels that are left out, above all Pr's and Tb's, can really lie inside a wide gap, and make the real one narrower still.", "The ground state's values with spin–orbit coupling are our DFT code's without it, plus the changes that VASP finds in r²SCAN, since our DFT code can't add it with our PAW files that hold 4f electrons in the core."], "values": {"filled_shells": {"Pm 5d": {"electrons_per_atom": 1.8, "centre_eV": null, "lower_mark_eV": null, "upper_mark_eV": -1.0}, "Hf 5d": {"electrons_per_atom": 2.5, "centre_eV": null, "lower_mark_eV": null, "upper_mark_eV": -1.5}, "S 3p": {"electrons_per_atom": 4.8, "centre_eV": -1.56, "lower_mark_eV": -2.8, "upper_mark_eV": -0.4}}, "shares_within_0.3_eV_of_the_valence_band_top_percent": {"S 3p": 96, "Pm 5d": 2, "the rest": 2}, "shares_within_0.3_eV_of_the_conduction_band_bottom_percent": {"Pm 5d": 54, "Hf 5d": 25, "S 3p": 13, "the rest": 8}, "shares_of_the_highest_filled_state_percent": {"S 3p": 98, "the rest": 2}, "shares_of_the_lowest_empty_state_percent": {"Pm 5d": 57, "Hf 5d": 24, "S 3p": 11, "the rest": 8}}, "structure": {"cell": {"a": 8.002, "c": 19.767}, "sites": [["Na", "9d", 0.5, 0, 0.5], ["Pm", "9e", 0.5, 0, 0], ["Hf", "3a", 0, 0, 0], ["S", "6c", 0, 0, 0.254], ["S", "18h", 0.1534, 0.8466, 0.074]], "relaxed_in": "r²SCAN+rVV10", "starting_structure": "a calculated one from the Alexandria database"}, "ground_state": {"method": "r²SCAN+rVV10", "program": "our DFT code", "energy_above_hull_meV_per_atom": 29, "magnetic_order_without_4f_moments": "none"}, "notes_on_the_results": {"notes": ["Part of Pm 5d lies far down, among the s bands, which pull its lower mark down to −11.0 eV, and can pull its centre too, which comes out at −2.87 eV, so neither is given as a value.", "Part of Hf 5d lies far down, among the s bands, which pull its lower mark down to −10.5 eV, and can pull its centre too, which comes out at −3.01 eV, so neither is given as a value."]}, "run_times": {"this_property": ["Our DFT code, r²SCAN+rVV10 single point with density of states (15 atoms, 4×4×4 k-mesh, 9×9×9 k-mesh for the density of states): 46 s on 16 vCPUs (Intel Xeon)."]}}